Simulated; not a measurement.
{"formula": "MnPt5Se", "space_group": "P4/mmm", "property": "relaxed structure and formation energy", "method": {"name": "r²SCAN", "program": "our DFT code", "known_error": "On magnetic metals in our tests, it missed measured formation enthalpies by 0.08 eV per atom and volumes by 2% on average. Its competing phases and elements may have used any of our builds. Put on one zero, their energies agreed within 0.13 meV per atom in nine of ten, but about one magnetic run in fifty ended in another state."}, "notes": ["A learned potential took the relaxation's first steps, and DFT finished it. No distortion of lower symmetry was looked for, except any that an order of spins or orbitals brings, so the crystal may be unstable against one.", "The values with spin–orbit coupling rest on a further run, with no atom moved and the spins started along c. All the others leave it out. In our tests on six compounds, our DFT code and VASP differed by 0.01 eV per atom on average in the coupling's effect on the formation energy.", "The hull is built from a list of measured and predicted phases of these elements, in the same method. Most of those were relaxed by a learned potential and then loosely by DFT, which in a few left the potential's cell as it was.", "In our tests the cohesive energies of 22 transition metals missed by 0.4 eV per atom on average, and a compound carries its elements' errors in proportion.", "The states at the Fermi level are averaged over about 0.1 eV.", "A label such as Pt1 counts that element's sites, in the structure's order.", "Our list of phases has no other structure of this formula, so none was compared.", "r²SCAN can give a metal moments that are too large, or that the real one lacks, and can choose the wrong order."], "values": {"formation_energy_eV_per_atom": -0.275, "energy_above_hull_meV_per_atom": 144, "cohesive_energy_eV_per_atom": 5.16, "band_gap_eV": 0.0, "states_at_fermi_level_per_eV_per_atom": 0.35, "unenhanced_sommerfeld_coefficient_mJ_per_K2_per_mol_of_atoms": 0.82, "density_g_per_cm3": 16.2, "volume_Å3_per_atom": 16.24, "magnetic_order": "antiferromagnetic", "kind_of_order_is_decided_in_this_method": true, "net_moment_μB_per_formula_unit": 0.0, "formation_energy_with_spin_orbit_eV_per_atom": -0.237, "band_gap_with_spin_orbit_eV": 0.0, "states_at_fermi_level_with_spin_orbit_per_eV_per_atom": 0.37, "dimensions_of_bonding": 3, "is_polar": false, "nearest_neighbours_Å": {"Pt–Se": 2.62, "Mn–Pt": 2.77, "Pt–Pt": 2.77}, "neighbours": {"Mn": "12 Pt (8 at 2.77 and 4 at 2.78 Å) [cuboctahedron]", "Pt1": "8 Pt at 2.77 Å and 4 Mn at 2.78 Å [cuboctahedron]", "Pt2": "2 Se at 2.62 Å, 2 Mn at 2.77 Å and 6 Pt (2 at 2.77 and 4 at 2.78 Å)", "Se": "8 Pt at 2.62 Å [distorted SePt₈ cube]"}, "shortest_distances_of_other_pairs_Å": {"Mn–Mn": 3.93}, "lowest_mixture_of_other_formulas": [{"formula": "MnPt3", "space_group": "Pm-3m", "share_of_atoms": 0.357, "formation_energy_eV_per_atom": -0.515, "structure_is_from": "the Materials Project"}, {"formula": "MnPt5", "space_group": "Cmmm", "share_of_atoms": 0.321, "formation_energy_eV_per_atom": -0.357, "structure_is_from": "Alexandria"}, {"formula": "Pt5Se4", "space_group": "P2_1/c", "share_of_atoms": 0.321, "formation_energy_eV_per_atom": -0.375, "structure_is_from": "the Materials Project"}], "energy_above_that_mixture_meV_per_atom": 144}, "structure": {"cell": {"a": 3.928, "c": 7.37}, "sites": [["Mn", "1a", 0, 0, 0], ["Pt", "1c", 0.5, 0.5, 0], ["Pt", "4i", 0, 0.5, 0.2648], ["Se", "1d", 0.5, 0.5, 0.5]], "relaxed_in": "r²SCAN", "before_relaxation": {"source": "a calculated one from the Open Quantum Materials Database", "space_group": "P4/mmm", "cell": {"a": 3.948, "c": 7.455}, "sites": [["Mn", "1a", 0, 0, 0], ["Pt", "1c", 0.5, 0.5, 0], ["Pt", "4i", 0, 0.5, 0.263], ["Se", "1d", 0.5, 0.5, 0.5]]}}, "notes_on_the_results": {"notes": ["The formation energy is relative to antiferromagnetic δ-Mn (lower in r²SCAN than its usual form), fcc Pt and trigonal Se."]}, "run_times": {"relaxation_and_ground_state": ["The learned potential PET-OMat, first guess at the structure, which DFT may not use (7 atoms): 11 s on 4 vCPUs (AMD EPYC).", "Our DFT code, r²SCAN single point, 11 runs (spin-polarised): from 13 s (7 atoms, 72 k-points) to 56 s (7 atoms, 810 k-points) on 4 vCPUs (Intel Xeon), summing to 5.1 min.", "Our DFT code, r²SCAN single point, 4 runs (spin-polarised): from 12 s (14 atoms, 192 k-points, light settings) to 44 s (28 atoms, 128 k-points, light settings) on 16 vCPUs (Intel Xeon), summing to 1.8 min.", "Our DFT code, r²SCAN relaxation (7 atoms, 384 k-points, spin-polarised, 5 steps): 12 s on 16 vCPUs (Intel Xeon).", "Our DFT code, r²SCAN single point with band energies (14 atoms, 392 k-points, bands at 111 k-points, spin-polarised): 30 s on 16 vCPUs (Intel Xeon).", "Our DFT code, r²SCAN single point with density of states (14 atoms, 98 k-points, 784-point k-mesh for the density of states, spin-polarised): 18 s on 16 vCPUs (Intel Xeon).", "Our DFT code, r²SCAN+SOC single point with density of states (14 atoms, 98 k-points, 784-point k-mesh for the density of states): 61 s on 16 vCPUs (Intel Xeon).", "Together these used 82 vCPU-minutes."]}}